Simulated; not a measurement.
{"formula": "Ba3SiN3", "space_group": "Cmce", "property": "band gap", "method": {"name": "HSE06, without phonons or spin–orbit coupling", "program": "dft", "known_error": "In our tests HSE06 closed several narrow gaps, of up to 0.3 eV, and an optical one of 0.75 eV. A zero can also be false where the real crystal has a lower symmetry."}, "notes": ["The calculation keeps the crystal's symmetry, so it could miss a gap that needs orbitals or charges to order, or atoms to pair."], "values": {"band_gap_eV": 0.0}, "structure": {"cell": {"a": 23.003, "b": 6.605, "c": 9.42}, "sites": [["Ba", "8f", 0, 0.0837, 0.1715], ["Ba", "16g", 0.1496, 0.2406, 0.355], ["Si", "8d", 0.4473, 0, 0], ["N", "8f", 0, 0.1783, 0.4392], ["N", "16g", 0.0951, 0.1053, 0.6355]], "relaxed_in": "r²SCAN+rVV10", "starting_structure": "a calculated one from the Alexandria database"}, "ground_state": {"method": "r²SCAN+rVV10", "program": "dft", "energy_above_hull_meV_per_atom": 73, "band_gap_eV": 0.0, "magnetic_order": "none"}, "run_times": {"this_property": ["HSE06 single point with band energies (28 atoms, 15 k-points, bands at 8 k-points): 45 s on 32 vCPUs (Intel Xeon)."]}}